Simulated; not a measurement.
{"formula": "Rb3Sm2TmTe6", "space_group": "C2/m", "property": "relaxed structure and formation energy", "method": {"name": "r²SCAN+rVV10", "program": "our DFT code"}, "notes": ["A learned potential took the relaxation's first steps, and DFT finished it. No distortion of lower symmetry was looked for, except any that an order of spins or orbitals brings, so the crystal may be unstable against one.", "The hull is built from a list of measured and predicted phases of these elements, in the same method. Most of those were relaxed by a learned potential and then loosely by DFT, which in a few left the potential's cell as it was.", "A label such as Rb1 counts that element's sites, in the structure's order.", "The formation energy is relative to bcc Rb, rhombohedral Sm, hcp Tm (taken without spin, though weak 5d moments would lower that metal by about 25 meV per atom in r²SCAN with 4f frozen) and trigonal Te.", "Our list of phases has no other structure of this formula, so none was compared.", "Sm and Tm are calculated as trivalent, with their 4f electrons held in the core, so those moments and levels are left out. Their PAW files are pslibrary's, regenerated with an added f projector that was set by agreement with VASP.", "Holding 4f in the core leaves false steps in formation energy from one lanthanide to the next. The energy above the hull mostly cancels these steps. A frozen 4f shell overstates the lanthanides' contraction. In our r²SCAN tests against measured cells, insulators' volumes were typically 2% too large with Pr or Nd and 1 to 2% too small with Dy to Tm, against 0.5% too large with Y, La or Lu. Sm's empty 4f level may really lie below the conduction band, and narrow the gap. Tm's empty 4f level may really lie below the conduction band, and narrow the gap.", "The gap in r²SCAN+rVV10 is typically 20 to 30% too narrow, by our tests."], "values": {"formation_energy_eV_per_atom": -1.651, "energy_above_hull_meV_per_atom": 1, "band_gap_eV": 1.56, "gap_is_direct": false, "least_direct_gap_eV": 2.14, "density_g_per_cm3": 5.55, "volume_Å3_per_atom": 37.22, "magnetic_order_without_4f_moments": "none", "dimensions_of_bonding": 3, "is_polar": false, "nearest_neighbours_Å": {"Tm–Te": 3.07, "Sm–Te": 3.14, "Rb–Te": 3.6}, "neighbours": {"Rb1": "6 Te (4 at 3.60 and 2 at 3.65 Å) [RbTe₆ octahedron, angles 76 to 104°]", "Rb2": "6 Te (2 at 3.60, 2 at 3.61 and 2 at 3.64 Å) [RbTe₆ octahedron, angles 75 to 103°]", "Sm": "6 Te (2 at 3.14 and 4 at 3.15 Å) [SmTe₆ octahedron, angles 85 to 93°]", "Tm": "6 Te at 3.07 Å [TmTe₆ octahedron]", "Te1": "1 Tm at 3.07 Å, 2 Sm at 3.15 Å and 3 Rb (2 at 3.61 and 1 at 3.65 Å)", "Te2": "1 Tm at 3.07 Å, 2 Sm at 3.14 and 3.15 Å and 3 Rb (2 at 3.60 and 1 at 3.64 Å)"}, "lowest_mixture_of_other_formulas": [{"formula": "RbSmTe2", "space_group": "R-3m", "share_of_atoms": 0.667, "formation_energy_eV_per_atom": -1.669, "structure_is_from": "the Materials Project"}, {"formula": "RbTmTe2", "space_group": "P6_3/mmc", "share_of_atoms": 0.333, "formation_energy_eV_per_atom": -1.619, "structure_is_by_analogy": true}], "energy_above_that_mixture_meV_per_atom": 1}, "structure": {"cell": {"a": 7.818, "b": 13.542, "c": 8.831, "beta": 107.17}, "sites": [["Rb", "2a", 0, 0, 0], ["Rb", "4g", 0, 0.3307, 0], ["Sm", "4h", 0, 0.1663, 0.5], ["Tm", "2d", 0, 0.5, 0.5], ["Te", "4i", 0.2425, 0, 0.7041], ["Te", "8j", 0.2304, 0.3371, 0.7029]], "relaxed_in": "r²SCAN+rVV10", "before_relaxation": {"source": "a calculated one from the Alexandria database", "space_group": "C2/m", "cell": {"a": 7.904, "b": 13.692, "c": 8.955, "beta": 107.11}, "sites": [["Rb", "2a", 0, 0, 0], ["Rb", "4g", 0, 0.3311, 0], ["Sm", "4h", 0, 0.1664, 0.5], ["Tm", "2d", 0, 0.5, 0.5], ["Te", "4i", 0.2414, 0, 0.7014], ["Te", "8j", 0.2298, 0.337, 0.7006]]}}, "notes_on_the_results": {"notes": ["Through its 6 Te, Sm shares edges with 3 Sm and 3 Tm. Through its 6 Te, Tm shares edges with 6 Sm. That count leaves out Rb.", "No moments survive from a start with parallel spins.", "The band gap is indirect, from Γ to the zone-boundary point k = (0, 1, 0). The least direct gap lies at a point near k = (0, 0.89, 0). The calculation leaves out spin–orbit coupling, which may narrow its gap. In our tests on 257 tellurides, it took 0.2 eV off the gap in the median, and up to 0.6. Here k is in the reciprocal axes of the conventional cell.", "A further run with spin–orbit coupling gave no result, since in it the electrons did not reach self-consistency."], "on_the_method": {"known_error": "On compounds with a large volume per atom in our tests, it missed measured formation enthalpies by 0.06 eV per atom and volumes by 1.7% on average. Its competing phases and elements may have used any of our builds. Put on one zero, their energies agreed within 0.13 meV per atom in nine of ten, but about one magnetic run in fifty ended in another state."}}, "run_times": {"relaxation_and_ground_state": ["The learned potential PET-OMat, first guess at the structure, which DFT may not use (12 atoms): 8 s on 4 vCPUs (Intel Xeon).", "Our DFT code, r²SCAN+rVV10 single point (12 atoms, 3×3×3 k-mesh, spin-polarised): 34 s on 4 vCPUs (Intel Xeon).", "Our DFT code, r²SCAN+rVV10 relaxation, 2 runs (12 atoms): 16 s (3×3×3 k-mesh, 5 steps) and 18 s (100 k-points, 2 steps) on 16 vCPUs (Intel Xeon).", "Our DFT code, r²SCAN+rVV10 single point with band energies, 3 runs (12 atoms, 3×3×3 k-mesh): from 9 s (bands at 66 k-points) to 23 s (bands at 43 k-points) on 16 vCPUs, summing to 44 s.", "Our DFT code, r²SCAN+rVV10 single point with band energies (12 atoms, 3×3×3 k-mesh, bands at 9 k-points): 21 s on 4 vCPUs (Intel Xeon)."]}}